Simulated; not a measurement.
{"formula": "Ba5GaRh2O11", "space_group": "Pnma", "property": "relaxed structure and formation energy", "method": {"name": "r²SCAN", "program": "dft", "known_error": "On oxides and halides in our tests, it missed measured formation enthalpies by 0.07 eV per atom and volumes by 1% on average. Its competing phases and elements may have used any of our builds. Put on one zero, their energies agreed within 0.13 meV per atom in nine of ten, but about one magnetic run in fifty ended in another state."}, "notes": ["A learned potential took the relaxation's first steps, and DFT finished it. No distortion of lower symmetry was looked for, except any that an order of spins or orbitals brings, so the crystal may be unstable against one.", "The hull is built from a list of measured and predicted phases of these elements, in the same method. Most of those were relaxed by a learned potential and then loosely by DFT, which in a few left the potential's cell as it was.", "In our tests the cohesive energies of 22 transition metals missed by 0.4 eV per atom on average, and a compound carries its elements' errors in proportion.", "A label such as Ba1 counts that element's sites, in the structure's order.", "The formation energy is relative to bcc Ba, α-Ga, fcc Rh and O₂ molecules.", "Our list of phases has no other structure of this formula, so none was compared.", "The calculation leaves out spin–orbit coupling, which is strong on Rh, and can change or remove the moments, and with them the order and any gap.", "r²SCAN can choose the wrong magnetic order, or give one to a crystal that really has none."], "caution": "Some of these results are doubtful; see the notes after them.", "structure": {"cell": {"a": 18.891, "b": 5.808, "c": 11.094}, "sites": [["Ba", "4c", 0.0273, 0.25, 0.1053], ["Ba", "4c", 0.0681, 0.25, 0.4724], ["Ba", "4c", 0.2474, 0.25, 0.8731], ["Ba", "4c", 0.3295, 0.25, 0.5509], ["Ba", "4c", 0.3637, 0.25, 0.1944], ["Ga", "4c", 0.1904, 0.25, 0.2418], ["Rh", "4c", 0.0666, 0.25, 0.7931], ["Rh", "4c", 0.4372, 0.25, 0.7986], ["O", "4c", 0.1494, 0.25, 0.6907], ["O", "4c", 0.2323, 0.25, 0.0949], ["O", "4c", 0.2521, 0.25, 0.366], ["O", "4c", 0.4108, 0.25, 0.9651], ["O", "4c", 0.4709, 0.25, 0.6251], ["O", "8d", 0.0148, 0.0209, 0.6812], ["O", "8d", 0.1004, 0.0169, 0.9008], ["O", "8d", 0.1349, 0.5088, 0.2553]], "relaxed_in": "r²SCAN", "before_relaxation": {"source": "a guess, made by putting other elements into another crystal's structure, and relaxing or resizing it with learned potentials", "space_group": "Pnma", "cell": {"a": 18.845, "b": 5.808, "c": 11.113}, "sites": [["Ba", "4c", 0.0276, 0.25, 0.1045], ["Ba", "4c", 0.067, 0.25, 0.4716], ["Ba", "4c", 0.2493, 0.25, 0.8687], ["Ba", "4c", 0.3303, 0.25, 0.5465], ["Ba", "4c", 0.3636, 0.25, 0.19], ["Ga", "4c", 0.1903, 0.25, 0.2372], ["Rh", "4c", 0.065, 0.25, 0.7914], ["Rh", "4c", 0.4384, 0.25, 0.7956], ["O", "4c", 0.1493, 0.25, 0.6905], ["O", "4c", 0.2298, 0.25, 0.0883], ["O", "4c", 0.2537, 0.25, 0.3592], ["O", "4c", 0.4094, 0.25, 0.9608], ["O", "4c", 0.4704, 0.25, 0.6217], ["O", "8d", 0.015, 0.0181, 0.6781], ["O", "8d", 0.0986, 0.0134, 0.896], ["O", "8d", 0.1342, 0.5082, 0.2516]]}}, "values": {"formation_energy_eV_per_atom": -2.235, "energy_above_hull_meV_per_atom": 0, "cohesive_energy_eV_per_atom": 5.14, "band_gap_eV": 0.15, "gap_is_direct": false, "least_direct_gap_eV": 0.17, "density_g_per_cm3": 6.21, "volume_Å3_per_atom": 16.02, "magnetic_order": "ferromagnetic", "kind_of_order_is_decided_in_this_method": false, "net_moment_μB_per_formula_unit": 3.0, "dimensions_of_bonding": 3, "is_polar": false, "nearest_neighbours_Å": {"Ga–O": 1.8, "Rh–O": 1.91, "Ba–O": 2.48}, "neighbours": {"Ba1": "11 O at 2.77 to 3.03 Å", "Ba2": "11 O (10 at 2.80 to 3.11 and 1 at 3.67 Å), 1 Ga at 3.45 Å and 4 Rh (2 at 3.49, 1 at 3.55 and 1 at 3.56 Å)", "Ba3": "9 O at 2.48 to 3.25 Å", "Ba4": "8 O (6 at 2.52 to 2.80 and 2 at 3.17 Å) [1 more O at 3.74 Å]", "Ba5": "9 O at 2.70 to 2.91 Å", "Ga": "4 O (1 at 1.80, 1 at 1.81 and 2 at 1.84 Å) [GaO₄ tetrahedron, angles 108 to 114°]", "Rh1 and Rh2": "6 O at 1.91 to 2.07 Å [RhO₆ octahedron, angles 80 to 96°]", "O1": "1 Rh at 1.93 Å and 4 Ba (1 at 2.74, 1 at 2.87 and 2 at 2.91 Å)", "O2": "1 Ga at 1.81 Å and 4 Ba (1 at 2.48, 1 at 2.72 and 2 at 3.17 Å)", "O3": "1 Ga at 1.80 Å and 5 Ba (1 at 2.52, 3 at 2.84 to 2.91 and 1 at 3.67 Å)", "O4 and O7": "1 Rh at 1.91 to 1.92 Å and 5 Ba at 2.63 to 3.25 Å", "O5 and O6": "2 Rh at 1.99 to 2.07 Å (81 to 82° apart) and 4 Ba at 2.77 to 2.95 Å", "O8": "1 Ga at 1.84 Å, 1 Rh at 2.01 Å (Ga–O–Rh 167°) and 4 Ba at 2.75 to 3.11 Å"}, "shortest_distances_of_other_pairs_Å": {"Rh–Rh": 2.65, "Ba–Ga": 3.31, "Ba–Rh": 3.37, "Ba–Ba": 3.8, "Ga–Rh": 3.83}, "lowest_mixture_of_other_formulas": [{"formula": "Ba20Ga5Rh7O44", "space_group": "Pm", "share_of_atoms": 0.8, "formation_energy_eV_per_atom": -2.265, "structure_is_by_analogy": true}, {"formula": "Ba4Rh3O10", "space_group": "P2_1/c", "share_of_atoms": 0.128, "formation_energy_eV_per_atom": -2.0, "structure_is_by_analogy": true}, {"formula": "Ba5Rh2O9", "space_group": "P321", "share_of_atoms": 0.072, "formation_energy_eV_per_atom": -2.247, "structure_is_by_analogy": true}], "energy_above_that_mixture_meV_per_atom": -6}, "notes_on_the_results": {"notes": ["Another state ties with parallel spins, which are shown by convention.", "Through its 8 to 11 O, each Ba shares faces with 6 to 8 Ba, 0 to 1 Ga and 1 to 5 Rh, edges with 0 to 3 Ba and 0 to 2 Ga, and corners with 7 to 10 Ba, 0 to 1 Ga and 0 to 3 Rh. Through its 4 O, Ga shares a face with 1 Ba, edges with 6 Ba, and corners with 2 Ba and 2 Rh. Through its 6 O, Rh1 shares faces with 7 Ba and 1 Rh, and corners with 5 Ba. Through its 6 O, Rh2 shares faces with 7 Ba and 1 Rh, and corners with 4 Ba and 2 Ga.", "The relaxed crystal is itself among the listed phases, one built by analogy with a form of Ba₅GaRu₂O₁₁.", "The magnetic order is undecided, since the lowest states are too close to rank with confidence.", "The gap depends on the order: in r²SCAN and on the same k-points, another state, with opposed spins and no net moment, has a gap that is 0.10 eV wider.", "The band gap is indirect, from a point near k = (0, 0.44, 0) to the zone-boundary point k = (0, 0.5, 0.5). At their nearest, the two edges' k-points lie 0.29 Å⁻¹ apart. Both edges of the gap belong to the minority spin. The least direct gap within one spin lies at a point near k = (0, 0.44, 0). Here k is in the reciprocal axes of the conventional cell.", "Without a U, the gap in r²SCAN of a compound with moments on an open d shell can be several times too narrow."]}, "run_times": {"relaxation_and_ground_state": ["The learned potential PET-MAD, first guess at the structure, which DFT may not use (76 atoms): 20 s on 4 vCPUs (AMD EPYC).", "r²SCAN single point, 47 runs: from 14 s (76 atoms, 16 k-points, light settings) to 11 min (152 atoms, 20 k-points, spin-polarised) on 16 vCPUs, summing to 72 min.", "r²SCAN relaxation, 3 runs (spin-polarised): from 61 s (76 atoms, 16 k-points, 9 steps) to 7.6 min (152 atoms, 8 k-points, 7 steps) on 16 vCPUs, summing to 11 min.", "r²SCAN single point, 4 runs (76 atoms, 16 k-points, spin-polarised, light settings): 2.8 to 9.4 min each on 16 vCPUs, summing to 19 min.", "r²SCAN single point, 2 runs (76 atoms, 16 k-points, spin-polarised, light settings): 12 min each on 32 vCPUs (Intel Xeon).", "r²SCAN single point, with its SCF unconverged (76 atoms, 16 k-points, spin-polarised, light settings): 7.9 min on 16 vCPUs (AMD EPYC).", "r²SCAN single point with band energies, 2 runs (76 atoms, 36 k-points, spin-polarised): 7.9 min (bands at 88 k-points) and 8.1 min (bands at 31 k-points) on 16 vCPUs (Intel Xeon).", "Together these used 46 vCPU-hours."]}}